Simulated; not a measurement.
{"formula": "AgNiRhF6", "space_group": "P4_2nm", "property": "refractive index and optical absorption", "method": {"name": "r²SCAN+U by independent particles, moved to HSE06's gap, without excitons, local fields, phonons or spin–orbit coupling", "program": "dft", "known_error": "We have no test on magnets, and in our tests on 54 other crystals with direct gaps over 1.2 eV, it missed the refractive index measured below the gap by 3% on average."}, "notes": ["In a magnet one shift for all transitions is crude, and those within an ion's own shell, which colour many such crystals, are missing.", "The onsets share the error of HSE06's gap. In our tests on 44 magnetic insulators of 3d metals, HSE06 missed the measured gap, mostly an edge of absorption, by 0.7 eV on average, and was usually too wide.", "The remaining notes are on the crystal's structure and ground state.", "In our tests on five chlorides and bromides, the gap in r²SCAN with a U was up to 1.5 eV too narrow. We have tested no fluoride, whose gap may be several eV too narrow.", "r²SCAN+U can choose the wrong magnetic order, or give one to a crystal that really has none."], "caution": "Some of these results are doubtful; see the notes after them.", "values": {"refractive_index_at_long_wavelengths": 1.82, "electronic_permittivity": 3.3, "refractive_index_at_589_nm": 1.93, "refractive_index_at_589_nm_by_polarisation": {"across c": 1.96, "along c": 1.89}, "birefringence_at_long_wavelengths": 0.029, "birefringence_at_589_nm": 0.071, "abbe_number": 6.0, "onset_of_direct_absorption_at_1_per_μm_eV": 2.94, "onset_above_band_gap_eV": 0.02, "onset_of_direct_absorption_at_10_per_μm_eV": 2.98, "direct_absorption_at_589_nm_per_μm": 0, "efficiency_of_an_ideal_solar_cell_0.5_μm_thick_by_direct_absorption_percent": 5.3}, "structure": {"cell": {"a": 4.942, "c": 9.668}, "sites": [["Ag", "2a", 0, 0, 0], ["Ni", "2a", 0, 0, 0.3302], ["Rh", "2a", 0, 0, 0.6682], ["F", "4c", 0.1732, 0.1732, 0.504], ["F", "4c", 0.2117, 0.2117, 0.8113], ["F", "4c", 0.2143, 0.2143, 0.1843]], "relaxed_in": "r²SCAN+U (U = 2.4 eV on Ni)", "starting_structure": "a calculated one from the Alexandria database"}, "ground_state": {"method": "r²SCAN+U", "program": "dft", "energy_above_hull_meV_per_atom": 82, "magnetic_order": "antiferromagnetic"}, "notes_on_the_results": {"notes": ["Every transition is moved up by 1.42 eV, which makes the least direct gap 2.94 eV, as in HSE06. The band gap in HSE06 is 2.92 eV, and without phonons nothing is absorbed between the two.", "The transition across r²SCAN+U's least direct gap is weak: its Kane energy 2|p|²/m is 0.02 eV, as a mean over polarisations. That is summed over the 2 transitions within about 0.03 eV of the lowest. No transition at that point up to 3.0 eV higher has a mean Kane energy of 1 eV. But absorption is strong just above that gap, so the transition across the least direct gap doesn't describe the edge.", "Up to 10 eV, the mean ε₂, smoothed by 0.1 eV, has peaks of 4.2 at 3.3 eV, 1.5 at 4.4 eV, 2.1 at 6.5 eV and 3.5 at 8.7 eV.", "Sunlight (AM1.5G) offers 2.3 mA/cm² above the band gap of 2.92 eV, of which a film 500 nm thick on a mirror, with no reflection at its front, absorbs 2.2. With only the radiative loss of a perfect absorber with that gap, a film's efficiency would be 5.3%.", "The order of its spins splits polarisations that the given structure makes alike, so the spread of the onsets is unsure, and the birefringence may owe something to that order."]}, "run_times": {"this_property": ["HSE06 single point with band energies (36 atoms, 45 k-points, bands at 12 k-points, spin-polarised): 4.2 min on 32 vCPUs (AMD EPYC).", "r²SCAN+U single point with independent-particle optics (36 atoms, 96 k-points, 335 bands, k·p interpolation between the k-points, spin-polarised): 6.4 min on 16 vCPUs (AMD EPYC).", "r²SCAN+U single point with independent-particle optics (36 atoms, 96 k-points, 1 k-point for the optics, 91 empty bands, spin-polarised): 6.6 min on 16 vCPUs (AMD EPYC).", "Together these used 5.7 vCPU-hours."]}}